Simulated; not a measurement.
{"fragment": "HI", "formula": "HI", "face": "PtSi(011)", "about": "Part of a network of reactions for the thermal atomic layer deposition of PtSi on itself. The slab was cut from the crystal at rev-vdW-DF2's lattice (a = 5.657, b = 3.626, c = 5.967 Å), and is 8.2 Å thick, with its lowest 50% of atoms held and Si outermost. In rev-vdW-DF2 it had the lowest surface energy of 37 endings of 9 low-index faces that aren't polar, each in its smallest cell, at chemical potentials midway between those of the film's equilibria with its two neighbouring solids. In rev-vdW-DF2's tests of this slab with Cl, CO and an adatom, a finer k-mesh than the energies' moved an energy of adsorption by up to 0.02 eV (1.4%), and more held layers by 0.11 eV (9.7%), where the percentages are of those energies' mean size.", "method": "Plane-wave PAW DFT. rev-vdW-DF2 made the structures and vibrations, from starts that learned potentials proposed, and r²SCAN+rVV10, optB88-vdW and RPBE are single points on those structures. optB88-vdW is close kin to rev-vdW-DF2, so their agreement shows little, and RPBE has no dispersion, so it binds large fragments too weakly. A star marks what is adsorbed. Each fragment is alone in its cell on a clean face, where a film that grows is crowded and rough. Energies are electronic, with no zero-point energy unless they say so. The slab is Pt48Si48, with its lowest 48 atoms held, in a cell of 1.58 nm² by 25 Å, with a dipole correction. Its k-mesh is 2×2 shifted for structures and 2×2 shifted for energies, which are extrapolated from a Gaussian smearing of 0.2 eV. Each energy had a search for lower electronic states. rev-vdW-DF2's also tested for a magnet, and the other methods have spin only where it found one. Free molecules and solids were relaxed in rev-vdW-DF2 too, in cells and meshes of their own, and each method has one cutoff for them and the slab. Atoms count as bonded within 1.22 times the sum of their covalent radii plus 0.1 Å, and hollows of different stacking aren't told apart. Wavenumbers are with the slab held still, so by the reduced mass the stretch of a bond to one of its atoms is too low, by up to about half where that atom is much the lighter.", "search": "The learned potential PET-MAD relaxed 32 starts, which were made by docking it at random sites. It then tried 16 changes to the lowest. Another learned potential relaxed 48 more starts. DFT relaxed 5 of the proposed structures.", "known_errors": ["Against 9 binding energies of H, O and small molecules on Ru, Rh and Ir, derived from measurements, the mean absolute error was 0.33 eV (29% of the mean size) in rev-vdW-DF2, 0.49 (43%) in r²SCAN+rVV10, 0.33 (29%) in optB88-vdW and 0.29 (25%) in RPBE. In rev-vdW-DF2, all of them were too strong. RPBE's error is mostly that of NH₃ and two alkanes, which it binds too weakly or not at all. In rev-vdW-DF2, 7 differences between them of over 0.2 eV (0.61 on average) were 25% off, and 100% had the right sign. So rev-vdW-DF2 missed our pass mark (0.2 eV and 25%, with differences under 50% off and 85% right in sign). Trends between faces are barely tested. No measured case had a halogen, a precursor or a large ligand, or was on Mo or a compound.", "A random 75 early fragments were searched again, about three times as hard and from another seed. In rev-vdW-DF2 that found a state over 0.1 eV lower (3% of a mean formation energy) in 6 of them, by at most 0.8 eV. The larger ones among them had had about 50 to 65 starts on PET-MAD, where later ones have 112."], "first_starts_that_became_something_else_on_PET-MAD": {"H* + I*": 23}, "adsorption_energy_eV": {"reaction": "HI(g) → HI*", "rev-vdW-DF2": -0.28, "r²SCAN+rVV10": -0.31, "optB88-vdW": -0.34, "RPBE": 0.12, "range": "0.46 eV, 175% of their mean size (0.06 eV without RPBE)", "signs": "differ, but only by RPBE's"}, "desorption": {"about": "Whole, by detailed balance with an ideal gas, assuming that every collision sticks with no barrier, on 15 sites a nm². It may react sooner. The adsorbate's atoms vibrate harmonically on a rigid slab, with imaginary modes and those under 50 cm⁻¹ raised to that, which understates the entropy of what is loosely bound.", "°C": [200, 300, 400], "rev-vdW-DF2_zero_point_change_on_adsorbing_eV": 0.02, "free_energy_of_adsorption_at_10_Pa_eV": {"rev-vdW-DF2": [0.74, 0.94, 1.15], "r²SCAN+rVV10": [0.72, 0.92, 1.12], "optB88-vdW": [0.69, 0.89, 1.09]}, "log10_rate_constant_per_s": {"rev-vdW-DF2": [11.7, 12.1, 12.4], "r²SCAN+rVV10": [11.5, 11.9, 12.2], "optB88-vdW": [11.2, 11.6, 11.9], "range": [0.5, 0.5, 0.5]}, "unbound_at_this_structure_or_too_weakly_bound_for_a_rate_in": ["RPBE"]}, "in_rev-vdW-DF2": {"bonded": "no bond to the slab", "bonds_to_the_slab_Å": "none, and the nearest contact is 3.68 Å", "own_bonds_Å": {"I1–H2": 1.64}, "bader_charge_e": 0.0, "bader_charges_e": {"I1": 0.07, "H2": -0.07}, "work_function_eV": {"clean": 5.07, "with_it": 4.9}, "largest_move_of_a_slab_atom_Å": 0.02, "wavenumbers_cm-1": "11 18 32 168 189 2129", "structure_Å": "I1 0.00 0.00 2.52; H2 -0.43 0.26 4.08"}, "doubts": ["Some of these results are doubtful; see the notes after them."], "notes_on_the_results": {"doubts": ["In DFT 3 of its 5 starts didn't stay whole, and the lowest of those became H* + I*, so this minimum may be a high and short-lived one, whose energy is no guide to how strongly the face binds it."]}, "run_times": ["a search for a fragment's poses with the learned potential PET-MAD (98 atoms): 168 s on 16 vCPUs (AMD EPYC).", "relaxations with a learned potential, and not DFT (98 atoms): 7 s on one shared H100.", "rev-vdW-DF2 relaxation of a slab, 6 runs (96 to 98 atoms): 43 to 676 s each on 16 vCPUs (AMD EPYC, Intel Xeon).", "rev-vdW-DF2 single point on a slab, with a search for lower electronic states, 3 runs (96 to 98 atoms): 25 to 464 s each on 16 vCPUs (AMD EPYC, Intel Xeon).", "r²SCAN+rVV10 single point on a slab, with a search for lower electronic states, 2 runs (96 to 98 atoms): 137 to 215 s each on 16 vCPUs (AMD EPYC).", "optB88-vdW single point on a slab, with a search for lower electronic states, 2 runs (96 to 98 atoms): 42 to 57 s each on 16 vCPUs (AMD EPYC, Intel Xeon).", "RPBE single point on a slab, with a search for lower electronic states, 2 runs (96 to 98 atoms): 25 to 26 s each on 16 vCPUs (AMD EPYC).", "rev-vdW-DF2 force constants of an adsorbate by finite differences in the DFT code (98 atoms): 495 s on 16 vCPUs (Intel Xeon)."]}